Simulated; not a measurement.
{"formula": "YbAl2As2O7", "space_group": "R32", "property": "spin–orbit splittings at the band edges", "method": {"name": "r²SCAN with spin–orbit coupling", "program": "dft", "known_error": "In our tests on 11 semiconductors with no atom heavier than tellurium, r²SCAN's split-off energies were typically 5% under the measured ones (in Carrier and Wei, arXiv:cond-mat/0403409), while its gaps are usually too narrow, and its spin splittings have had only one test against measurement (Sakano et al., arXiv:1205.3005)."}, "notes": ["The bands, and so the gap, were made self-consistent with spin–orbit coupling, with no atom moved.", "Coordinates of k are in the reciprocal axes of the conventional cell.", "The remaining notes are on the crystal's structure and ground state.", "r²SCAN binds trivalent Yb too weakly, by about 0.6 eV for each Yb atom beyond its usual error, and divalent YbCl₂ by 0.4, in our tests against measurement.", "r²SCAN puts ytterbium's filled 4f states too high, so the real gap may be much wider than r²SCAN's.", "The ground state's two gaps alone don't show whether spin–orbit coupling has inverted the bands.", "With spin–orbit coupling a gap in r²SCAN is usually too narrow, unless the bands are inverted, so it needn't be nearer the real one than the gap without."], "structure": {"cell": {"a": 5.115, "c": 22.937}, "sites": [["Yb", "3a", 0, 0, 0], ["Al", "6c", 0, 0, 0.4261], ["As", "6c", 0, 0, 0.2289], ["O", "3b", 0, 0, 0.5], ["O", "18f", 0.0135, 0.3861, 0.9353]], "relaxed_in": "r²SCAN", "starting_structure": "a calculated one from the Open Quantum Materials Database"}, "values": {"r²SCAN_gap_without_the_coupling_eV": 0.35, "r²SCAN_gap_with_the_coupling_eV": 0.12, "valence_top_at": "Γ", "conduction_bottom_at": "near k = (0.35, 0.34, 0.03)", "valence_spin_splitting_meV": 0, "valence_spin_splitting_coefficient_α_eV_Å": "under 0.05", "conduction_spin_splitting_meV": 17}, "ground_state": {"method": "r²SCAN", "program": "dft", "energy_above_hull_meV_per_atom": 110, "magnetic_order": "none"}, "notes_on_the_results": {"notes": ["Without the coupling, neither edge is a threefold level that lies clear of the other bands, so no split-off energy is given.", "Spins at the valence edge: the band's two branches lie within 1 meV of each other. Near Γ they have no splitting that is linear in k, or one with a coefficient under 0.05 eV Å.", "Spins at the conduction edge: the band's two branches lie 17 meV apart. The edge is a valley away from the k-points at which time reversal makes them meet, so it has no linear coefficient. Of such points the band comes nearest to the edge at the zone-boundary point k = (0, 0.5, 1), 331 meV higher, near which its branches part by 2αk, with α of 0.08 eV Å roughly along [1 2 0] and next to nothing across it."]}, "run_times": {"this_property": ["r²SCAN+SOC single point with band energies (12 atoms, 108 k-points, with a search for the band edges over many further k-points): 37 s on 16 vCPUs (Intel Xeon)."]}}